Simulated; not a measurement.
{"step": "RuCp2* → Ru(Cp)* + (Cp)*", "covered_by": "NH*, 15 in the cell, or 8.9 a nm²", "abbreviations": {"Cp": "cyclopentadienyl, C5H5"}, "face": "Ru(10-15)", "about": "Part of a network of reactions for the thermal atomic layer deposition of Ru on itself. The slab was cut from the crystal at rev-vdW-DF2's lattice (a = 2.711, c = 4.276 Å), and is 7.2 Å thick, with its lowest 50% of atoms held. It has narrow (0001) terraces, between steps of both close-packed sorts. In rev-vdW-DF2's tests of this slab with Cl, CO and an adatom, a finer k-mesh than the energies' moved an energy of adsorption by up to 0.01 eV (0.6%), a wider cell (where the site was the same) by 0.01 eV (0.6%), and more held layers by 0.13 eV (7.0%), where the percentages are of those energies' mean size.", "method": "Plane-wave PAW DFT in our DFT code. rev-vdW-DF2 made the structures and vibrations, from starts that learned potentials proposed, and r²SCAN+rVV10, optB88-vdW and RPBE are single points on those structures. optB88-vdW is close kin to rev-vdW-DF2, so their agreement shows little. RPBE has no dispersion, so it binds large fragments too weakly, to the slab and to each other. A star marks what is adsorbed. Energies are electronic, with no zero-point energy unless they say so. PET-MAD ran with D3 dispersion. The slab is Ru100, with its lowest 50 atoms held, in a cell of 1.69 nm² by 25 Å, with a dipole correction. Its k-mesh is 2×2 shifted for structures and 2×2 shifted for energies, which are extrapolated from a Gaussian smearing of 0.2 eV. Each energy had a search for lower electronic states. rev-vdW-DF2's also tested for a magnet, and the other methods have spin only where it found one. In a bond or a structure the slab's atoms are marked (s) and the layer's (l), and z is from the slab's highest atom under the layer alone. Atoms count as bonded within 1.22 times the sum of their covalent radii plus 0.1 Å, and hollows of different stacking aren't told apart. Wavenumbers are with the slab held still, so by the reduced mass the stretch of a bond to one of its atoms is too low, by up to about half where that atom is much the lighter. The layer is held still too, so the stretch of a heavy atom's bond to one of its light atoms can be several times too low. The layer's copies are spectators, and whatever the equation names is added to them. Every structure has that same count, which stay whole on the slab but are arranged anew, and its energy is taken against the layer alone, as its own search arranged it, which needn't be the lowest way. What is added can squeeze the spectators into the rest of a small cell, which can cost more than on a wide face at this coverage. Only a metal atom that is added, bare or in a complex, may bond to spectators, and not if one of its ligands is their like. Any other bond to one counts as another species, and so as another step. Whether such a layer would form, or last at a process's temperature, isn't tested here. Each reactant and product is at its lowest found, in a cell of its own with the whole layer. But RuCp2* was sought by landing the free molecule, so a lower form may lie behind a barrier. A path may pass through such a form, and the values still count from the given one.", "the_layer_alone_in_rev-vdW-DF2": {"copies_by_their_bonds": {"N to 3 Ru": 11, "N to 2 Ru": 2, "N to 4 Ru": 2}}, "search": "The learned potential PET-MAD began 64 scans, tried tops in 112 further arrangements of the spectators, and refined the lowest. DFT tried 1 of its lowest paths, and a lower one may exist. Moves between sites, of the spectators too, are taken to be faster than the step.", "known_errors": ["Against 15 barriers of small molecules on Ru, Rh, Ir and NiAl, derived from measurements (three are those of functionals that match molecular beams, one of them RPBE), the mean absolute error was 0.41 eV (46% of the mean size) in rev-vdW-DF2, 0.50 (55%) in r²SCAN+rVV10, 0.35 (39%) in optB88-vdW and 0.16 (18%) in RPBE. On average rev-vdW-DF2 put the 7 from the gas 0.56 eV (77%) too low, the 5 splittings on the surface 0.29 eV (31%) too low and the 3 recombinations 0.28 eV (22%) too high. In rev-vdW-DF2, 29 differences between them of over 0.2 eV (0.87 on average) were 58% off, and 86% had the right sign. So rev-vdW-DF2 missed our pass mark (0.2 eV and 25%, with differences under 50% off and 85% right in sign). RPBE met it. Trends between faces are barely tested. No measured case had a halogen, a precursor or a large ligand, or was on Mo or a silicide.", "In all 26 whole reactions that were checked against tabulated enthalpies (of metal halides, carbonyls and RuO₄), all four methods put the way from the gaseous precursor to the film too far uphill, by a mean 1.6 to 1.9 eV a molecule (47% to 57% of the mean size). Their spread doesn't show this error, and how it's shared among the steps is unknown.", "That check is of clean faces. Among spectators only two values were checked, water's binding among O on Ru and CO's barrier to burning among O on Rh (with 0.44 of a layer, against the measured 0.5), and the mean absolute error was 0.18 eV (20% of the mean size) in rev-vdW-DF2, 0.33 (37%) in r²SCAN+rVV10, 0.18 (21%) in optB88-vdW and 0.27 (30%) in RPBE. These are too few for a pass.", "A lower arrangement may exist. A fragment that is no step's reactant has seldom had such a start.", "Of 161 random states and tops on covered faces, a search twice as long from another seed found one lower by over 0.1 eV for 29 (18%), by 1.12 eV at most, and only a higher one for 25. It found one for 1 of the 2 that had none.", "In 14 random cases with no spin in the narrower cells, VASP's r²SCAN+rVV10 gave the saddles' heights over their two ends within 0.008 eV of this program's on average (1.0% of their mean size), and 0.04 eV at worst."], "outcome": "The top is a saddle that was converged on DFT's forces, with a negative curvature along its mode. DFT relaxations from its two sides gave the structures before and after it. Those could stop at 0.05 eV/Å, so either may be a shelf and no true minimum.", "top_above_the_reactants_eV": {"covered": {"rev-vdW-DF2": 1.38, "r²SCAN+rVV10": 1.34, "optB88-vdW": 1.67, "RPBE": 3.57, "range": "2.23 eV, 112% of their mean size (0.33 eV without RPBE)"}, "clean": {"rev-vdW-DF2": 0.09, "r²SCAN+rVV10": 0.02, "optB88-vdW": 0.21, "RPBE": 0.13}}, "top_above_the_free_molecule_eV": {"covered": {"rev-vdW-DF2": 0.55, "r²SCAN+rVV10": 0.29, "optB88-vdW": 0.65, "RPBE": 3.95, "range": "3.66 eV, 269% of their mean size (0.36 eV without RPBE)", "signs": "agree"}, "clean": {"rev-vdW-DF2": -3.32, "r²SCAN+rVV10": -3.77, "optB88-vdW": -3.08, "RPBE": -0.46}}, "rise_of_the_top_from_the_clean_face_eV": {"rev-vdW-DF2": 3.86, "r²SCAN+rVV10": 4.06, "optB88-vdW": 3.73, "RPBE": 4.42, "range": "0.69 eV, 17% of their mean size (0.33 eV without RPBE)", "signs": "agree"}, "rates": {"about": "By transition-state theory, at kT/h over the highest in free energy of the top and the two sides, with no tunnelling, diffusion or count of equivalent paths. Where two fragments meet, a constant is per site, and is to be multiplied by both coverages. The adsorbate's atoms vibrate harmonically on a rigid slab, with imaginary modes and those under 50 cm⁻¹ raised to that, which understates the entropy of what is loosely bound. They leave out the layer's own vibrations and the entropy of its arrangements. The products apart have no energy here, so no rise to them is counted.", "°C": [200, 300, 400], "forward": {"rev-vdW-DF2_zero_point_change_to_the_top_eV": -0.13, "rev-vdW-DF2_prefactor_over_the_top_at_300_°C_per_s": "1.4e+11", "log10_rate_constant_per_s": {"rev-vdW-DF2": [-2.3, 0.1, 1.8], "r²SCAN+rVV10": [-1.8, 0.5, 2.1], "optB88-vdW": [-5.4, -2.5, -0.4], "RPBE": [-25.6, -19.1, -14.6], "range": [23.8, 19.6, 16.7], "range_without_RPBE": [3.6, 3.0, 2.5]}}, "from_the_gas": {"about": "Of an ideal gas that is trapped at every collision, and then either leaves or takes this step, on 15 sites a nm². It assumes a free way to where the path begins, which may be a ready hole in the layer, so the real chance may be orders of magnitude lower.", "collisions_per_site_and_s_at_10_Pa": [5300.0, 4800.0, 4500.0], "log10_chance_per_collision_if_the_way_in_is_free": {"rev-vdW-DF2": [-10.7, -9.7, -8.9], "r²SCAN+rVV10": [-8.0, -7.4, -7.0], "optB88-vdW": [-11.8, -10.6, -9.7], "RPBE": [-47.0, -39.6, -34.4], "range": [39.0, 32.2, 27.4], "range_without_RPBE": [3.8, 3.2, 2.7]}}}, "in_rev-vdW-DF2": {"apart": {"RuCp2*": "it lies clear of the slab"}, "along_the_path": {"before": {"eV_against_the_top_on_the_structures_mesh": -0.11, "parting_Ru1–C18_Å": 2.21, "bonded": "Ru to 5 Ru; C to 1 Ru (×3); C to 3 Ru; H to 1 Ru"}, "top": {"eV_against_the_top_on_the_structures_mesh": 0.0, "parting_Ru1–C18_Å": 2.61, "bonded": "Ru to 5 Ru; C to 1 Ru (×4); C to 2 Ru"}, "after": {"eV_against_the_top_on_the_structures_mesh": -1.47, "parting_Ru1–C18_Å": 4.35, "bonded": "Ru to 5 Ru; C to 1 Ru (×4); C to 2 Ru; H to 1 Ru"}}, "at_the_top": {"bonds_to_the_slab_Å": {"Ru1–Ru(s)": [2.6, 2.62, 2.8, 2.92, 2.97], "C12–Ru(s)": [2.27], "C14–Ru(s)": [2.15], "C16–Ru(s)": [2.25], "C18–Ru(s)": [2.32], "C20–Ru(s)": [2.22, 2.42]}, "own_bonds_Å": {"Ru1–C2": 2.27, "Ru1–C4": 2.28, "C2–C4": 1.43, "Ru1–C6": 2.28, "C4–C6": 1.42, "Ru1–C8": 2.29, "C6–C8": 1.43, "Ru1–C10": 2.28, "C2–C10": 1.43, "C8–C10": 1.42, "C12–C14": 1.47, "C14–C16": 1.5, "C16–C18": 1.5, "C12–C20": 1.45, "C18–C20": 1.48}, "bader_charge_e": -0.47, "bader_charges_e": {"Ru1": 0.36, "C2": -0.11, "C4": -0.1, "C6": -0.1, "C8": -0.1, "C10": -0.09, "C12": -0.1, "C14": -0.12, "C16": -0.11, "C18": -0.15, "C20": -0.19}, "work_function_eV": {"the_layer_alone": 3.31, "with_it": 3.16}, "wavenumbers_cm-1": "78i 79 101 127 132 159 176 191 224 254 277 280 291 299 367 516 535 541 570 715 733 739 757 772 777 784 792 806 812 860 866 882 899 917 950 978 988 996 1027 1037 1044 1054 1115 1195 1223 1228 1235 1283 1305 1347 1352 1397 1409 2756 2943 3000 3042 3079 3120 3131 3148 3148 3166", "to_the_nearest_spectators_Å": ["H13–N(l) 2.30", "H7–N(l) 2.39", "H21–N(l) 2.56"], "structure_Å": "Ru1 0.00 0.00 0.95; C2 -0.48 1.81 2.23; H3 -0.41 2.85 1.92; C4 -1.65 1.00 2.16; H5 -2.60 1.30 1.74; C6 -1.35 -0.25 2.77; H7 -2.02 -1.10 2.84; C8 0.00 -0.21 3.23; H9 0.52 -1.01 3.76; C10 0.55 1.06 2.89; H11 1.55 1.41 3.12; C12 1.76 -4.51 1.14; H13 2.01 -5.53 1.42; C14 2.66 -3.42 1.52; H15 3.30 -3.66 2.39; C16 1.85 -2.17 1.60; H17 1.99 -1.60 2.53; C18 0.43 -2.55 1.30; H19 -0.34 -2.26 2.01; C20 0.40 -4.01 1.09; H21 -0.38 -4.62 1.61; Ru(s) 0.82 -0.15 -1.72; Ru(s) -0.35 -2.32 -0.87; Ru(s) -1.74 0.01 -1.01; Ru(s) 2.73 -0.67 0.17; Ru(s) 1.63 1.78 -0.01; Ru(s) 0.90 -4.74 -0.95; Ru(s) 4.12 -2.97 0.00; Ru(s) -1.59 -4.62 -0.13; N(l) 1.21 -7.59 0.82; N(l) -3.79 -1.16 1.24; N(l) -2.77 -3.76 1.24"}}, "notes": ["RuCp2* is bound differently on the clean face (Ru to 5 Ru; C to 1 Ru (×6)), so the two faces' values are of unlike states.", "The two faces' tops are bound in unlike ways, so their difference includes a change of path.", "In RPBE the reactant lies above the free molecule at this structure, so barriers and rates from that state mean little there."], "doubts": ["Some of these results are doubtful; see the notes after them."], "notes_on_the_results": {"doubts": ["In rev-vdW-DF2 1 of 2 starts of RuCp2* on the clean face didn't stay as they were. The lowest of those became Ru(Cp)* + (Cp)*, 1.53 eV below the given state, which may be short-lived."]}, "run_times": ["a search for a fragment's layers with the learned potential PET-MAD (170 atoms): 4,888 s on 16 vCPUs (AMD EPYC).", "anneals by molecular dynamics, and relaxations with a learned potential, and not DFT (130 atoms): 36 s on one shared H100.", "relaxations with a learned potential, and not DFT (130 atoms): 1 s on one shared H100.", "rev-vdW-DF2 relaxation of a slab in our DFT code, 4 runs (130 atoms): 143 to 229 s each on 16 vCPUs (AMD EPYC).", "rev-vdW-DF2 single point on a slab in our DFT code, with a search for lower electronic states, 4 runs (130 to 151 atoms): 70 to 693 s each on 16 vCPUs (AMD EPYC).", "a search for a fragment's poses with the learned potential PET-MAD (121 atoms): 1,152 s on 16 vCPUs (AMD EPYC).", "a search for a step's saddles with the learned potential PET-MAD, 2 runs (121 to 151 atoms): 5,044 to 6,905 s each on 16 vCPUs (Intel Xeon).", "a search for a fragment's poses among spectators with the learned potential PET-MAD (151 atoms): 1,254 s on 16 vCPUs (AMD EPYC).", "rev-vdW-DF2 search for a saddle and its ends in our DFT code, with the learned potential PET-MAD choosing the steps (151 atoms): 2,092 s on 16 vCPUs (AMD EPYC).", "r²SCAN+rVV10 single point on a slab in our DFT code, with a search for lower electronic states, 2 runs (130 to 151 atoms): 391 to 590 s each on 16 vCPUs (AMD EPYC, Intel Xeon).", "optB88-vdW single point on a slab in our DFT code, with a search for lower electronic states, 2 runs (130 to 151 atoms): 79 to 94 s each on 16 vCPUs (AMD EPYC).", "RPBE single point on a slab in our DFT code, with a search for lower electronic states, 2 runs (130 to 151 atoms): 73 to 100 s each on 16 vCPUs (AMD EPYC, Intel Xeon).", "rev-vdW-DF2 force constants of an adsorbate by finite differences in our DFT code, 4 runs (151 atoms): 1,164 to 6,500 s each on 16 vCPUs (AMD EPYC, Intel Xeon)."]}